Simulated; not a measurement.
{"formula": "CoGe", "space_group": "P2_13", "property": "magnetic ground state among collinear orders", "method": {"name": "r²SCAN", "program": "dft", "known_error": "On metals of V to Ni other than oxides and halides in our tests, it told rightly whether a magnet has a net moment or is an antiferromagnet in 82 of 96, made strong magnets' net moments 14% too large on average, and gave moments to 13 of 22 that have no magnetic order. Its competing phases and elements may have used any of our builds. Put on one zero, their energies agreed within 0.13 meV per atom in nine of ten, but about one magnetic run in fifty ended in another state."}, "notes": ["The moments are spins alone, and a site's is that within a sphere whose radius is about 0.4 of its atom's shortest bond.", "A real form can lie above another if it is made at high pressure or temperature. DFT can also misrank two forms, as r²SCAN puts rutile above anatase, and hcp Co above bcc.", "r²SCAN puts the magnetic metals Cr, Fe and Co too low in energy beside many of their compounds, so one that has been made can seem unstable, most of all where that element is among its competing phases.", "Plain r²SCAN's moments in the antiferromagnetic metals that we tested were about right where the measured ones are large, but 1 to 2 μB too high where those are about 2 μB or less. Plain r²SCAN also gives moments, small or large, to many metals that have no magnetic order."], "caution": "Some of these results are doubtful; see the notes after them.", "values": {"magnetic_order": "antiferromagnetic", "kind_of_order_is_decided_in_this_method": false, "net_moment_μB_per_formula_unit": 0.0, "site_moments_μB": {"Co": [0.5, -0.5, 0.03, -0.03]}, "list_of_orders": [{"order": "the ground state's order (spins opposed in half of the Co–Co pairs at 2.81 Å)", "energy_meV_per_magnetic_atom": -1.0}, {"order": "no moments", "energy_meV_per_magnetic_atom": 0}]}, "structure": {"cell": {"a": 4.587}, "sites": [["Co", "4a", 0.1138, 0.1138, 0.1138], ["Ge", "4a", 0.4103, 0.4103, 0.4103]], "relaxed_in": "r²SCAN", "starting_structure": "a calculated one from the Materials Project"}, "measured": ["Measurements find no magnetic order, down to 2.5 K, by magnetic susceptibility, on a polycrystal (DiTusa et al., arXiv:1407.2968, 2014)."], "ground_state": {"method": "r²SCAN", "program": "dft", "energy_above_hull_meV_per_atom": 84}, "notes_on_the_results": {"notes": ["By their coarse meshes of k-points, the list's energies can be several meV off.", "The crystal lies 84 meV per atom above another structure of this formula, one built by analogy with a form of NiGe, in space group Pnma.", "The magnetic order is undecided, since the lowest states are too close to rank with confidence. The values are for one of them. Spins are opposed in half of the Co–Co pairs at 2.81 Å. The spins form alternating (111) layers, 2.6 Å apart. DFT often gives a metal weak moments that the real one lacks, so this one's may not be real.", "This is the lowest state found from nine collinear starts. The list's distances and energies, per magnetic atom, are from rougher runs with fewer k-points, on the structure relaxed from parallel spins. With the two compared states relaxed and with the full k-points, this state lies 2.5 meV per magnetic atom below the state without moments. The atoms that count as magnetic here are 3/4 of the Co.", "In its magnetic order, a distortion strains the crystal by up to 0.5% and shifts atoms by up to 0.02 Å, which is averaged out in the structure that is given."]}}